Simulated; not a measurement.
{"material": "amorphous Si₅₃Al₄₇ oxide", "family": "silicate glasses and oxynitrides", "design": {"base": "Si", "second": "Al", "second_percent": 47, "third": null, "third_percent": 0, "fourth": null, "fourth_percent": 0, "nitrogen": 0}, "nominal_atomic_percent": {"Al": 17.0, "O": 63.83, "Si": 19.17}, "method": "One cell of this glass, which learned potentials quenched from the melt and DFT then relaxed. One cell's values scatter about the glass's. Springs kept the hot anions from pairing. So fast a quench leaves more disorder than a real glass has, and the composition may really crystallise or unmix. VASP then calculated the cells in r²SCAN+rVV10 at one k-point, without spin. A cell counts as relaxed if no force is over 0.15 eV/Å. A learned potential proposes how the ions follow a strain or a field, and directions in which it slides are pinned. That can leave one cell's modulus a fifth too high. The moduli are Voigt's averages, an upper bound. Neighbours are counted within 1.32 times the cation's usual distance to its three nearest anions, and their means are over the cations. The mean bond length averages each kind of bond's median. The formation energy is from the elements' crystals and molecules, whose runs had their own cutoff and k-meshes, with no correction. The electrons' responses are plain r²SCAN's. The spectrum is of independent electrons on a finer mesh, with the empty bands raised by HSE06's shift. Tauc's line is fitted where α is 30,000 to 200,000 per cm, and no gap is given where it ends well below the cells' lowest transitions. The index is at 633 nm, from ε∞ in a finite field, with that spectrum's dispersion.", "check_against_measurements": {"summary": "Against measurements on dense films and bulk glasses of oxides and oxynitrides, this method's mean error, and its root-mean-square error in a change, were: density 1% low and 5% (45 cases); Young's modulus 18% low and 21% (29 cases); index 1% high and 3% (34 cases); dielectric constant κ 3% low and 37% (76 cases); Tauc gap 13% low and 23% (31 cases, and 1 with no value). Over amorphous materials of all sorts, they were 1% high and 2% for 50 bond lengths, and 1% high and 13% for 53 coordination numbers. No formation energy or thermal conductivity was compared.", "properties": {"density": {"bar": "met", "least_change_taken_as_resolved": "12%"}, "Young's modulus": {"bar": "missed, with an error in a change of 21% (23% among films), against a bar of 11% and 64% for predicting no change", "least_change_taken_as_resolved": "26%"}, "refractive index": {"bar": "missed, with an error in a change of 4.1% among films, against a bar of 3.5% and 19% for predicting no change", "least_change_taken_as_resolved": "7%"}, "dielectric constant κ": {"bar": "missed, with an error in a change of 37% (45% among films), against a bar of 15% and 90% for predicting no change", "least_change_taken_as_resolved": "57%"}, "Tauc gap": {"bar": "missed, with an error in a change of 23%, against a bar of 9% and 39% for predicting no change", "least_change_taken_as_resolved": "26%"}, "mean bond length": {"bar": "missed, with an error in a change of 2.7% among films, against a bar of 2% and 22% for predicting no change", "least_change_taken_as_resolved": "4%"}, "mean coordination number": {"bar": "missed, with an error in a change of 13% (15% among films), against a bar of 10% and 69% for predicting no change", "least_change_taken_as_resolved": "17%"}}}, "atoms_in_the_cell": {"Al": 16, "O": 62, "Si": 19}, "density_g_per_cm3": 2.634, "youngs_modulus_gpa": 88.693, "mean_coordination": 4.171, "mean_bond_length_angstrom": 1.701, "formation_energy_ev_per_atom": -3.025, "bulk_modulus_gpa": 70.126, "shear_modulus_gpa": 34.398, "failures": [], "structure_from_the_learned_potential": {"cubic_cell_side_angstrom": 10.76, "positions_angstrom": {"Al": [[4.73, 5.042, 4.763], [7.175, 9.012, 8.5], [3.531, 1.284, 2.785], [5.148, 8.6, 0.036], [1.161, 7.764, 3.933], [10.553, 3.621, 7.56], [8.564, 4.672, 10.035], [10.0, 8.764, 1.951], [6.508, 7.739, 5.139], [7.568, 10.714, 5.902], [5.976, 9.795, 3.25], [9.646, 0.093, 8.277], [8.843, 0.77, 2.985], [1.763, 0.577, 6.887], [2.257, 7.761, 0.971], [9.868, 6.675, 8.405]], "O": [[8.843, 6.134, 0.189], [3.77, 7.93, 7.432], [8.194, 10.092, 7.443], [10.178, 7.408, 3.113], [2.669, 10.743, 5.46], [3.014, 2.515, 3.872], [1.877, 2.275, 6.407], [8.461, 7.759, 9.042], [6.943, 4.532, 9.622], [4.132, 7.601, 1.118], [8.381, 0.806, 0.908], [4.577, 3.65, 10.048], [9.058, 2.475, 2.91], [8.956, 3.357, 0.47], [0.82, 9.391, 4.241], [7.532, 10.388, 2.644], [1.662, 6.158, 1.05], [0.547, 2.331, 8.517], [6.442, 7.443, 10.58], [0.083, 1.633, 0.241], [9.552, 4.844, 8.595], [9.726, 2.713, 6.278], [2.856, 3.829, 1.307], [2.612, 1.954, 10.229], [5.252, 6.504, 5.698], [0.405, 7.343, 9.292], [0.284, 4.121, 2.068], [10.036, 7.026, 6.737], [8.895, 0.544, 4.847], [2.65, 10.4, 8.077], [10.723, 9.956, 9.31], [8.911, 1.461, 9.158], [10.219, 10.468, 2.505], [4.366, 1.919, 5.921], [1.47, 6.712, 5.195], [10.015, 5.394, 4.765], [6.764, 9.492, 4.936], [2.579, 7.818, 2.861], [4.886, 10.201, 6.698], [7.357, 9.965, 10.002], [3.397, 4.396, 5.659], [0.968, 4.048, 10.346], [4.986, 5.724, 8.315], [5.71, 3.291, 7.676], [7.806, 6.946, 4.319], [0.786, 4.839, 6.885], [0.442, 1.291, 4.315], [10.712, 0.347, 6.781], [0.556, 8.603, 0.852], [5.818, 9.751, 1.265], [6.436, 7.886, 7.221], [2.156, 0.251, 2.505], [4.421, 1.792, 1.376], [5.274, 8.168, 3.52], [4.748, 0.232, 3.885], [8.466, 8.662, 1.011], [5.98, 3.843, 5.05], [6.803, 1.466, 6.083], [2.453, 8.683, 10.203], [8.671, 5.099, 2.617], [4.385, 5.761, 3.217], [5.041, 9.322, 9.157]], "Si": [[0.246, 5.996, 5.945], [3.7, 2.807, 0.355], [4.217, 0.286, 5.482], [7.429, 10.152, 0.86], [3.956, 9.486, 7.928], [1.463, 4.609, 1.035], [5.05, 6.947, 7.286], [1.105, 2.459, 9.997], [5.549, 4.296, 8.931], [2.952, 2.897, 5.416], [8.028, 7.451, 10.613], [0.836, 8.744, 9.91], [9.263, 1.746, 10.677], [10.156, 1.376, 5.555], [5.869, 2.728, 6.184], [4.151, 7.251, 2.748], [9.474, 3.785, 2.127], [0.888, 10.752, 3.425], [9.098, 6.208, 3.741]]}}, "structure_relaxed_by_dft": {"cubic_cell_side_angstrom": 10.726, "positions_angstrom": {"Al": [[4.715, 5.022, 4.736], [7.138, 8.994, 8.469], [3.542, 1.283, 2.774], [5.132, 8.56, 0.037], [1.156, 7.744, 3.924], [10.518, 3.604, 7.543], [8.553, 4.659, 10.012], [9.97, 8.75, 1.954], [6.485, 7.713, 5.133], [7.554, 10.669, 5.871], [5.947, 9.755, 3.244], [9.607, 0.109, 8.246], [8.802, 0.776, 2.965], [1.747, 0.583, 6.88], [2.252, 7.735, 0.963], [9.819, 6.66, 8.372]], "O": [[8.854, 6.122, 0.188], [3.74, 7.9, 7.401], [8.163, 10.071, 7.42], [10.149, 7.389, 3.108], [2.645, 10.706, 5.448], [3.01, 2.511, 3.854], [1.856, 2.271, 6.381], [8.417, 7.733, 9.007], [6.933, 4.514, 9.612], [4.113, 7.567, 1.108], [8.336, 0.816, 0.915], [4.552, 3.635, 10.0], [9.01, 2.478, 2.925], [8.938, 3.35, 0.482], [0.809, 9.373, 4.204], [7.502, 10.349, 2.642], [1.656, 6.133, 1.044], [0.55, 2.301, 8.488], [6.423, 7.399, 10.586], [0.08, 1.606, 0.25], [9.525, 4.827, 8.564], [9.68, 2.709, 6.261], [2.851, 3.8, 1.311], [2.614, 1.923, 10.207], [5.23, 6.477, 5.673], [0.399, 7.327, 9.246], [0.285, 4.097, 2.08], [9.994, 6.996, 6.702], [8.873, 0.535, 4.816], [2.637, 10.374, 8.064], [10.678, 9.94, 9.281], [8.872, 1.481, 9.124], [10.187, 10.46, 2.473], [4.346, 1.918, 5.913], [1.483, 6.707, 5.194], [10.008, 5.362, 4.735], [6.74, 9.455, 4.917], [2.567, 7.795, 2.851], [4.868, 10.167, 6.682], [7.328, 9.936, 9.973], [3.388, 4.392, 5.649], [0.962, 4.014, 10.319], [4.982, 5.714, 8.302], [5.72, 3.289, 7.645], [7.782, 6.919, 4.317], [0.796, 4.81, 6.866], [0.447, 1.31, 4.287], [10.669, 0.347, 6.749], [0.552, 8.571, 0.847], [5.78, 9.716, 1.269], [6.411, 7.866, 7.187], [2.163, 0.261, 2.472], [4.451, 1.79, 1.377], [5.25, 8.133, 3.515], [4.729, 0.233, 3.876], [8.443, 8.64, 1.014], [5.964, 3.823, 5.007], [6.779, 1.446, 6.046], [2.448, 8.664, 10.163], [8.631, 5.098, 2.598], [4.366, 5.722, 3.187], [5.04, 9.266, 9.121]], "Si": [[0.26, 5.97, 5.926], [3.705, 2.788, 0.356], [4.195, 0.286, 5.469], [7.392, 10.12, 0.864], [3.937, 9.452, 7.907], [1.459, 4.584, 1.04], [5.026, 6.922, 7.257], [1.107, 2.425, 9.972], [5.544, 4.286, 8.906], [2.937, 2.897, 5.398], [8.008, 7.426, 10.588], [0.828, 8.725, 9.874], [9.227, 1.744, 10.648], [10.123, 1.381, 5.524], [5.858, 2.718, 6.155], [4.134, 7.217, 2.735], [9.436, 3.777, 2.131], [0.889, 0.013, 3.392], [9.073, 6.19, 3.732]]}}, "run_times": ["melt and quench on the learned potential PET-MAD-S 1.6, 6 runs (97 to 102 atoms): 3,425 to 6,563 s each on 4 vCPUs (AMD EPYC, Intel Xeon).", "r²SCAN+rVV10 relaxation in VASP, 6 runs (97 to 102 atoms): 187 to 408 s each on 16 vCPUs (AMD EPYC, Intel Xeon).", "r²SCAN response to a field in VASP, 4 runs (97 to 102 atoms): 554 to 1,628 s each on 16 vCPUs (AMD EPYC, Intel Xeon).", "r²SCAN+rVV10 force constants in VASP, 4 runs (97 to 102 atoms): 451 to 645 s each on 16 vCPUs (AMD EPYC, Intel Xeon).", "r²SCAN+rVV10 elastic constants in VASP, 6 runs (97 to 102 atoms): 602 to 938 s each on 16 vCPUs (AMD EPYC, Intel Xeon).", "HSE06 levels in VASP, 4 runs (97 to 102 atoms): 114 to 128 s each on 16 vCPUs (AMD EPYC, Intel Xeon).", "r²SCAN optical spectrum in VASP, 4 runs (97 to 102 atoms): 346 to 693 s each on 16 vCPUs (AMD EPYC, Intel Xeon).", "r²SCAN response to a field in VASP (again, by damped steps, as the Born charges had missed their sum rule), 3 runs (97 to 102 atoms): 1,626 to 2,547 s each on 16 vCPUs (AMD EPYC)."]}